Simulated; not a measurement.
{"subject": "Diffusion of one Cl adatom on Pd(111)", "series": ["Adatoms on Pd(111), in which the adatom changes", "Cl adatoms on metals' close-packed faces, in which the substrate's metal changes"], "substrate": "The cell has Pd₆₄ and one adatom, in 10.96 × 10.96 Å at 60°, and is 22.1 Å high. It was cut from the fcc crystal (a = 3.875 Å in PBEsol), with close-packed rows along x, and its lowest 32 atoms are held. The clean slab was relaxed in each semilocal method, also from one random shake, which found nothing lower by over 0.02 eV. No other reconstruction was tried, whatever the real face does.", "method": {"PBEsol": "Plane-wave PAW in the DFT code, with a cutoff of 420 eV (the middle of a smooth one), 3 × 3 k-points centred on Γ, Gaussian smearing of 0.15 eV extrapolated to zero, and a dipole correction. Sites and saddles were run without spin, unless a test of each found a lower magnetic state. Each site and saddle is converged to 0.03 eV/Å on DFT's own forces, and each saddle's DFT curvature along its path is negative or nearly zero, unless a doubt says otherwise. Forces had an SCF tolerance of 1e-6 eV an atom, which is looser than the default. Each energy had the default, and the program's search for lower electronic states. In a magnetic slab that search keeps the order of the slab's moments.", "r²SCAN+rVV10": "Converged in the same way at its own lattice constant (+0.4%), with a cutoff of 450 eV. Its points began at PBEsol's, and it had no search of its own for other sites or paths.", "RPBE": "Converged in the same way at its own lattice constant (+2.7%), with a cutoff of 420 eV. Its points began at PBEsol's, and it had no search of its own for other sites or paths.", "search": "The learned potential PET-MAD-S v1.6.0 and then PET-OMAD-S v1.0.0, corrected to this case's 11 PBEsol points, proposed the structures. From 6 unlike places it found 2 sites and traced 2 paths between sites. Exchange with the surface's atoms isn't covered. Every energy here is DFT's, but which sites a saddle joins, and the stability of each point in other directions, rest on that corrected potential.", "left_out": "The energies have no zero-point or thermal part, and no spin–orbit coupling. The cell is neutral, and the surface has no defects but those named."}, "known_errors": ["Against 87 measured barriers on flat faces, mostly of metals, r²SCAN+rVV10's median error is 26% (0.08 eV), more often too high than too low, which misses our mark of 20%. Between cases that share an adatom or a substrate and differ by over 0.1 eV, it has the right order in 169 of 186 pairs, with a mean error of 47% of the mean difference. The measurements have errors too, and those of different laboratories sometimes differ severalfold. On the 67 that all three have, the median errors are 25% in r²SCAN+rVV10, 26% in PBEsol and 19% in RPBE.", "Against 26 measured adsorption energies of metal atoms, nearly all on metals, r²SCAN+rVV10's median error is 26% (0.53 eV; always guessing the measured median gives 15%), and it binds too strongly in 21. That misses our mark of 10%.", "A harder search from other starts, begun on another potential, was made for 24 random cases of this sort. It changed none of 31 barriers by over 0.03 eV, and 2 more had a value in only one of the searches. Rearranged structures are only met by chance, and it met one over 0.1 eV below the usual search's lowest in 1 of those cases. In one its lowest site was 1.6 eV (20%) higher.", "In 15 random cases on flat metals, two more layers with a finer k-mesh and more vacuum changed barriers by a mean of 0.01 eV (2% of their mean size) and at most 0.03 eV, and adsorption energies by a mean of 0.04 eV (1% or less of their mean size) and at most 0.14 eV. In 1 case the larger cell gave no barrier. In one more the two cells' lowest sites were unlike structures, 2.8 eV apart.", "In 11 random cases on flat metals, a wider cell changed barriers by a mean of 0.01 eV (3% of their mean size) and at most 0.07 eV, and adsorption energies by a mean of 0.04 eV (1% of their mean size) and at most 0.11 eV. In one more the two cells' lowest sites were unlike structures, 1.1 eV apart."], "meanings": "An adsorption energy is from the clean slab and the free atom, and is negative where the atom binds. A barrier for hopping is the highest saddle on the lowest route that was found from the adatom's lowest site to a copy of it, less that site's energy. A structure counts as rearranged, and not as a site, if an atom of the slab has left its place, or if the adatom lies over 2 Å below where it would touch the slab from above (by covalent radii).", "doubts": ["Some of these results are doubtful; see the notes after them."], "energies_eV": {"barrier for hopping, in the easiest direction": {"PBEsol": 0.215, "r²SCAN+rVV10": 0.182, "RPBE": 0.133}, "adsorption energy": {"PBEsol": -3.568, "r²SCAN+rVV10": -3.461, "RPBE": -2.75}}, "agreement_between_methods": ["The barrier for hopping spans 0.082 eV among these 3 methods, or 46% of their mean size.", "The adsorption energy spans 0.818 eV among these 3 methods, or 25% of their mean size.", "They agree on the sign of each energy that more than one of them gives."], "rates_per_second": {"about": "At 25, 100, 250 and 400 °C, for crossing one copy of that saddle from the site that its barrier counts from, by transition-state theory with no tunnelling or recrossing. Every method takes PBEsol's prefactors, which treat the adatom alone, on a held slab, as a quantum harmonic oscillator. The prefactors haven't been checked against measurements, and an error of 0.1 eV in a barrier changes a rate 49-fold at 25 °C and 5.6-fold at 400 °C.", "hopping, in the easiest direction": {"prefactor": "3.5e12, 3.5e12, 3.5e12, 3.5e12 (from vibrations of 4.3, 4.3 and 6.9 THz at the site, and 4.9 and 7.3 THz across the saddle)", "note": "The barrier is under 3 kT from 250 °C in RPBE. The motion is then no longer by separate hops, and the rate is only a scale.", "PBEsol": "8.1e8, 4.4e9, 3.0e10, 8.6e10", "r²SCAN+rVV10": "2.9e9, 1.2e10, 6.1e10, 1.5e11", "RPBE": "2.0e10, 5.6e10, 1.8e11, 3.5e11", "fastest_over_slowest": "24, 13, 6.2, 4.1"}}, "routes_in_PBEsol": {"barrier for hopping, in the easiest direction": "Routes of this height span the whole plane. On the corrected potential one of them has 2 moves, of 1.6 and 1.6 Å, and advances by (2.7, 0.0) Å."}, "sites_and_saddles_in_PBEsol": {"lowest site": {"place": "an fcc hollow (above no atom of the second layer)", "nearest_neighbours_A": "3 Pd at 2.38", "height_over_the_clean_slab's_outermost_atom_A": 1.74, "most_displaced_atom_of_the_slab": "Pd, by 0.08 Å", "adatom's_Bader_charge_e": -0.32, "adatom's_Hirshfeld_moment_muB": 0.0, "change_in_the_work_function_eV": -0.02, "atoms_around_the_adatom_A": "Cl 0.00 0.00 0.00; Pd 1.44 -0.83 -1.71; Pd 0.00 1.66 -1.71; Pd -1.44 -0.83 -1.71; Pd 2.77 1.60 -1.75; Pd -2.77 1.60 -1.75; Pd 0.00 -3.20 -1.75"}, "saddle of the hop": {"energy_over_the_lowest_site_eV": 0.215, "place": "0.2 Å from a bridge", "nearest_neighbours_A": "2 Pd at 2.34", "height_over_the_clean_slab's_outermost_atom_A": 1.88, "most_displaced_atom_of_the_slab": "Pd, by 0.07 Å", "adatom's_Bader_charge_e": -0.34, "adatom's_Hirshfeld_moment_muB": 0.0, "change_in_the_work_function_eV": 0.05, "adatom's_rough_share_of_the_motion_along_the_path": 0.94, "atoms_around_the_adatom_A": "Cl 0.00 0.00 0.00; Pd -1.43 0.19 -1.84; Pd 1.43 0.19 -1.84; Pd 0.00 -2.19 -1.85; Pd 0.00 2.61 -1.88; Pd 2.77 -2.19 -1.88; Pd -2.77 -2.19 -1.88; Pd 0.00 -0.57 -4.11"}, "other site 1": {"energy_over_the_lowest_site_eV": 0.15, "place": "an hcp hollow (above an atom of the second layer)", "nearest_neighbours_A": "3 Pd at 2.40", "height_over_the_clean_slab's_outermost_atom_A": 1.82, "most_displaced_atom_of_the_slab": "Pd, by 0.07 Å", "adatom's_Bader_charge_e": -0.33, "adatom's_Hirshfeld_moment_muB": 0.0, "change_in_the_work_function_eV": 0.0, "atoms_around_the_adatom_A": "Cl 0.00 0.00 0.00; Pd 1.41 0.81 -1.77; Pd -1.41 0.81 -1.77; Pd 0.00 -1.63 -1.77; Pd 0.00 3.20 -1.83; Pd 2.77 -1.60 -1.83; Pd -2.77 -1.60 -1.83; Pd 0.00 0.00 -4.05"}}, "clean_surface": {"work_function_eV": {"PBEsol": 5.4, "r²SCAN+rVV10": 5.29, "RPBE": 5.04}, "top_layer's_d_band_centre_from_the_Fermi_level_eV": {"PBEsol": {"Pd": -1.79}}, "largest_Hirshfeld_moment_of_an_atom_muB": {"PBEsol": 0.0, "r²SCAN+rVV10": 0.5, "RPBE": 0.41}}, "free_atom": {"moment_muB": {"PBEsol": 1.0, "r²SCAN+rVV10": 1.0, "RPBE": 1.0}}, "notes_on_the_results": {"doubts": ["The clean slab is magnetic in r²SCAN+rVV10 (up to 0.50 μB on an atom) and RPBE (up to 0.41 μB on an atom), but not in PBEsol. That magnetism may be an error of the functional, which its values then carry."]}, "run_times": ["r²SCAN+rVV10 relaxation of a bulk metal in the DFT code (1 atoms): 9 s on 8 vCPUs (AMD EPYC).", "r²SCAN+rVV10 relaxation of a clean slab (64 atoms): 696 s on 16 vCPUs (AMD EPYC).", "PBEsol relaxation of a bulk metal in the DFT code (1 atoms): 7 s on 8 vCPUs (AMD EPYC).", "PBEsol relaxation of a clean slab, 2 runs (64 atoms): 76 to 222 s each on 16 vCPUs (AMD EPYC).", "search for sites and paths on the learned potential PET-MAD-S v1.6.0 (65 atoms): 74 s on 8 vCPUs (Intel Xeon).", "PBEsol single points that steer the search in the DFT code, 3 runs (65 atoms): 44 to 147 s each on 16 vCPUs (AMD EPYC, Intel Xeon).", "search for sites and paths on the learned potential PET-OMAD-S v1.0.0, corrected to the DFT points so far, 3 runs (65 atoms): 58 to 134 s each on 8 vCPUs (AMD EPYC, Intel Xeon).", "PBEsol points that settle a minimum, and its search for lower states, in the DFT code, 2 runs (65 atoms): 268 to 620 s each on 16 vCPUs (AMD EPYC, Intel Xeon).", "PBEsol points that settle a saddle, and its search for lower states, in the DFT code (65 atoms): 283 s on 16 vCPUs (Intel Xeon).", "PBEsol single point of a clean slab, with the search for lower states, in the DFT code (64 atoms): 229 s on 16 vCPUs (AMD EPYC).", "PBEsol states of a free atom in the DFT code (1 atoms): 29 s on 8 vCPUs (AMD EPYC).", "PBEsol single points for the adatom's vibrations in the DFT code, 2 runs (65 atoms): 178 to 249 s each on 16 vCPUs (Intel Xeon).", "r²SCAN+rVV10 single point of a clean slab, with the search for lower states, in the DFT code (64 atoms): 250 s on 16 vCPUs (AMD EPYC).", "r²SCAN+rVV10 states of a free atom in the DFT code (1 atoms): 175 s on 8 vCPUs (AMD EPYC).", "r²SCAN+rVV10 points that settle a minimum, and its search for lower states, in the DFT code, 2 runs (65 atoms): 341 to 645 s each on 16 vCPUs (Intel Xeon).", "r²SCAN+rVV10 points that settle a saddle, and its search for lower states, in the DFT code (65 atoms): 432 s on 16 vCPUs (Intel Xeon).", "RPBE relaxation of a bulk metal in the DFT code (1 atoms): 12 s on 8 vCPUs (AMD EPYC).", "RPBE relaxation of a clean slab, 2 runs (64 atoms): 30 to 203 s each on 16 vCPUs (AMD EPYC).", "RPBE single point of a clean slab, with the search for lower states, in the DFT code (64 atoms): 193 s on 16 vCPUs (AMD EPYC).", "RPBE states of a free atom in the DFT code (1 atoms): 31 s on 8 vCPUs (AMD EPYC).", "RPBE points that settle a minimum, and its search for lower states, in the DFT code, 2 runs (65 atoms): 266 to 289 s each on 16 vCPUs (AMD EPYC).", "RPBE points that settle a saddle, and its search for lower states, in the DFT code (65 atoms): 373 s on 16 vCPUs (AMD EPYC)."]}